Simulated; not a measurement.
{"formula": "CuPdRh2O6", "space_group": "Cmmm", "property": "relaxed structure and formation energy", "method": {"name": "r²SCAN+U (U = 3 eV on Cu)", "program": "dft", "known_error": "On oxides, oxysalts and halides of mono- and divalent Cu in our tests, each left out of the fit of its elements' energies, it missed measured formation enthalpies by 0.02 eV per atom on average. Its competing phases and elements may have used any of our builds. Put on one zero, their energies agreed within 0.13 meV per atom in nine of ten, but about one magnetic run in fifty ended in another state."}, "notes": ["A learned potential took the relaxation's first steps, and DFT finished it. No distortion of lower symmetry was looked for, except any that an order of spins or orbitals brings, so the crystal may be unstable against one.", "The hull is built from a list of measured and predicted phases of these elements, in the same method. Most of those were relaxed by a learned potential and then loosely by DFT, which in a few left the potential's cell as it was.", "The energies of the metals with a U, and of O₂, F₂ and Cl₂, each have a shift that is fitted to measured formation enthalpies.", "The states at the Fermi level are averaged over about 0.1 eV.", "A label such as O1 counts that element's sites, in the structure's order.", "Our list of phases has no other structure of this formula, so none was compared.", "The calculation leaves out spin–orbit coupling, which is strong on Rh, and can change or remove the moments, and with them the order and any gap.", "r²SCAN+U can choose the wrong magnetic order, or give one to a crystal that really has none."], "caution": "Some of these results are doubtful; see the notes after them.", "structure": {"cell": {"a": 7.219, "b": 9.923, "c": 3.063}, "sites": [["Cu", "2a", 0, 0, 0], ["Pd", "2b", 0.5, 0, 0], ["Rh", "4f", 0.25, 0.25, 0.5], ["O", "4j", 0, 0.1422, 0.5], ["O", "8p", 0.1885, 0.3629, 0]], "relaxed_in": "r²SCAN+U (U = 3 eV on Cu)", "before_relaxation": {"source": "a calculated one from the Open Quantum Materials Database", "space_group": "Cmmm", "cell": {"a": 7.207, "b": 9.984, "c": 3.087}, "sites": [["Cu", "2a", 0, 0, 0], ["Pd", "2b", 0.5, 0, 0], ["Rh", "4f", 0.25, 0.25, 0.5], ["O", "4j", 0, 0.1416, 0.5], ["O", "8p", 0.1924, 0.3647, 0]]}}, "values": {"formation_energy_eV_per_atom": -0.86, "energy_above_hull_meV_per_atom": 83, "band_gap_eV": 0.0, "states_at_fermi_level_per_eV_per_atom": 0.26, "unenhanced_sommerfeld_coefficient_mJ_per_K2_per_mol_of_atoms": 0.62, "density_g_per_cm3": 7.14, "volume_Å3_per_atom": 10.97, "magnetic_order": "ferromagnetic", "kind_of_order_is_decided_in_this_method": false, "net_moment_μB_per_formula_unit": 2.66, "dimensions_of_bonding": 3, "is_polar": false, "nearest_neighbours_Å": {"Pd–O": 1.92, "Rh–O": 1.95, "Cu–O": 2.08}, "neighbours": {"Cu": "8 O (4 at 2.08 and 4 at 2.63 Å)", "Pd": "4 O at 1.92 Å and 2 Pd at 3.06 Å [PdO₄ square]", "Rh": "6 O (4 at 1.95 and 2 at 2.10 Å) [RhO₆ octahedron, angles 76 to 104°]", "O1": "2 Cu at 2.08 Å and 2 Rh at 2.10 Å", "O2": "1 Pd at 1.92 Å, 2 Rh at 1.95 Å and 1 Cu at 2.63 Å"}, "shortest_distances_of_other_pairs_Å": {"Cu–Cu": 3.06, "Rh–Rh": 3.06, "Cu–Rh": 3.43, "Pd–Rh": 3.43, "Cu–Pd": 3.61}, "lowest_mixture_of_other_formulas": [{"formula": "RhO2", "space_group": "P4_2/mnm", "share_of_atoms": 0.6, "formation_energy_eV_per_atom": -1.055, "structure_is_from": "the Materials Project"}, {"formula": "CuPdO2", "space_group": "Pmna", "share_of_atoms": 0.4, "formation_energy_eV_per_atom": -0.774, "structure_is_from": "the Materials Project"}], "energy_above_that_mixture_meV_per_atom": 83}, "notes_on_the_results": {"notes": ["Through its 8 O, Cu shares edges with 2 Cu, 2 Pd and 8 Rh. Through its 4 O, Pd shares edges with 2 Cu, and corners with 8 Rh. Through its 6 O, Rh shares edges with 4 Cu and 2 Rh, and corners with 4 Pd and 2 Rh (Rh–O–Rh 119°).", "The formation energy is relative to Cu's fitted energy, fcc Pd (ferromagnetic in r²SCAN, unlike the real metal; the moments lower that metal by about 10 meV per Pd atom), fcc Rh and O₂'s fitted energy.", "The magnetic order is undecided, since the lowest states are too close to rank with confidence.", "Occupations of the d shells' natural orbitals, out of 1 for each spin, with U = 3 eV on Cu: Cu, majority 1.00 × 3, 0.99 × 2 and minority 1.00 × 2, 0.99, 0.98, 0.38.", "The electrons with a U may settle in several states, and this is the lowest that a search found in this cell.", "It has no gap, as the valence and conduction bands overlap, by at least 0.56 eV.", "The crystal comes out as a metal with its U, which suits insulators: a U favours moments, and an order of charges or orbitals that would open a gap can be missed."]}, "run_times": {"relaxation_and_ground_state": ["The learned potential PET-MAD, first guess at the structure, which DFT may not use (10 atoms): 15 s on 4 vCPUs (AMD EPYC).", "r²SCAN+U single point, 10 runs (10 atoms): from 8 s (54 k-points, spin-polarised, light settings) to 17 s (288 k-points, spin-polarised, light settings) on 4 vCPUs (AMD EPYC), summing to 2.3 min.", "r²SCAN+U single point, 12 runs (spin-polarised): from 8 s (10 atoms, 288 k-points, light settings) to 34 s (20 atoms, 384 k-points) on 16 vCPUs (AMD EPYC), summing to 3.1 min.", "r²SCAN+U search for the lowest filling of the orbitals, 2 runs (10 atoms, 45 k-points, spin-polarised, light settings): 10 to 53 s each on 4 vCPUs (AMD EPYC).", "r²SCAN+U relaxation, 3 runs (spin-polarised): from 15 s (10 atoms, 360 k-points, 6 steps) to 48 s (20 atoms, 180 k-points, 8 steps) on 16 vCPUs (AMD EPYC), summing to 95 s.", "r²SCAN+U single point with band energies, 5 runs (10 atoms, 768 k-points, spin-polarised): from 16 s (bands at 23 k-points) to 26 s (bands at 517 k-points) on 16 vCPUs (AMD EPYC), summing to 1.8 min.", "Together these used 2.0 vCPU-hours."]}}